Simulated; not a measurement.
{"formula": "LiTc2Br8", "space_group": "P1", "property": "electric field gradients and quadrupole couplings", "method": {"name": "r²SCAN+rVV10", "program": "dft", "known_error": "In our tests on 74 crystals, none a known magnet or with a U, 83 quadrupole couplings lay typically 10% from the measured ones, but small ones can be far off, and in four salts with nearly degenerate d orbitals Fe's Mössbauer splittings were mostly 1.6 to 3 times too large."}, "notes": ["The gradients are for atoms at rest. Vzz is the tensor's principal value of largest size. A coupling is the size of eQVzz/h, for the isotope's tabulated quadrupole moment Q (Stone, IAEA, INDC(NDS)-0833, 2021). A site's number counts its element's sites in the structure's order.", "The gradients are those of the magnetic state, whose order, uneven filling of the orbitals or slight distortion can give a site a gradient or an asymmetry that the structure's symmetry forbids. Where it makes a site's atoms differ, the largest is given. An NQR line leaves out the hyperfine field of that order, which would split it.", "The remaining notes are on the crystal's structure and ground state.", "Without a U, the gap in r²SCAN+rVV10 of a compound with moments on an open d shell can be several times too narrow.", "r²SCAN+rVV10 can choose the wrong magnetic order, or give one to a crystal that really has none."], "caution": "The crystal's structure or ground state is in some doubt; see the notes after the results.", "values": {"sites": {"Li": {"Vzz_1e21_V_per_m2": -0.051, "asymmetry": 0.21, "isotope": "7Li", "quadrupole_coupling_size_MHz": 0.049, "highest_NQR_line_MHz": 0.025}, "Tc1": {"Vzz_1e21_V_per_m2": 6.65, "asymmetry": 0.43, "isotope": "99Tc", "quadrupole_coupling_size_MHz": 20.8, "highest_NQR_line_MHz": 3.41}, "Tc2": {"Vzz_1e21_V_per_m2": -6.54, "asymmetry": 0.61, "isotope": "99Tc", "quadrupole_coupling_size_MHz": 20.4, "highest_NQR_line_MHz": 3.29}, "Br1": {"Vzz_1e21_V_per_m2": -27.0, "asymmetry": 0.32, "Vzz_axis": "towards a neighbouring Li", "isotope": "79Br", "quadrupole_coupling_size_MHz": 201, "highest_NQR_line_MHz": 102}, "Br2": {"Vzz_1e21_V_per_m2": 35.3, "asymmetry": 0.4, "Vzz_axis": "towards a neighbouring Tc", "isotope": "79Br", "quadrupole_coupling_size_MHz": 263, "highest_NQR_line_MHz": 135}, "Br3": {"Vzz_1e21_V_per_m2": 34.2, "asymmetry": 0.18, "Vzz_axis": "towards a neighbouring Tc", "isotope": "79Br", "quadrupole_coupling_size_MHz": 255, "highest_NQR_line_MHz": 128}, "Br4": {"Vzz_1e21_V_per_m2": -33.4, "asymmetry": 0.3, "Vzz_axis": "at 89° to its shortest bond (to Tc)", "isotope": "79Br", "quadrupole_coupling_size_MHz": 250, "highest_NQR_line_MHz": 127}, "Br5": {"Vzz_1e21_V_per_m2": 31.5, "asymmetry": 0.41, "Vzz_axis": "towards a neighbouring Tc", "isotope": "79Br", "quadrupole_coupling_size_MHz": 235, "highest_NQR_line_MHz": 121}, "Br6": {"Vzz_1e21_V_per_m2": -29.6, "asymmetry": 0.27, "Vzz_axis": "at 90° to its shortest bond (to Tc)", "isotope": "79Br", "quadrupole_coupling_size_MHz": 221, "highest_NQR_line_MHz": 112}, "Br7": {"Vzz_1e21_V_per_m2": -25.2, "asymmetry": 0.26, "Vzz_axis": "at 89° to its shortest bond (to Tc)", "isotope": "79Br", "quadrupole_coupling_size_MHz": 188, "highest_NQR_line_MHz": 95.0}, "Br8": {"Vzz_1e21_V_per_m2": 32.4, "asymmetry": 0.16, "Vzz_axis": "towards a neighbouring Tc", "isotope": "79Br", "quadrupole_coupling_size_MHz": 242, "highest_NQR_line_MHz": 121}}}, "structure": {"cell": {"a": 6.288, "b": 6.548, "c": 7.566, "alpha": 107.43, "beta": 89.35, "gamma": 99.48}, "sites": [["Li", "1a", 0, 0, 0], ["Tc", "1a", -0.0352, 0.9936, 0.4679], ["Tc", "1a", 0.4978, 1.0022, 0.7138], ["Br", "1a", 0.1152, 0.7687, 0.6547], ["Br", "1a", 0.0873, 0.747, 0.1789], ["Br", "1a", 0.3714, 0.2444, 1.0044], ["Br", "1a", 0.3492, 0.221, 0.5259], ["Br", "1a", 0.6034, 0.7669, 0.8842], ["Br", "1a", 0.6073, 0.7482, 0.4097], ["Br", "1a", 0.8572, 0.2505, 0.7743], ["Br", "1a", 0.8634, 0.2358, 0.3039]], "relaxed_in": "r²SCAN+rVV10", "starting_structure": "a calculated one from the Alexandria database"}, "ground_state": {"method": "r²SCAN+rVV10", "program": "dft", "energy_above_hull_meV_per_atom": 20, "magnetic_order": "antiferromagnetic"}, "notes_on_the_results": {"notes": ["By Löwdin's projections, Br2's p orbital along the axis of Vzz holds 1.58 electrons, and the two across it 1.91 each on average; Br3's p orbital along the axis of Vzz holds 1.59 electrons, and the two across it 1.91 each on average; Br4's p orbital along the axis of Vzz holds 1.93 electrons, and the two across it 1.67 each on average. These counts move charge from anions to cations, so they compare only between sites with like neighbours, and to about 0.03 electron. In our tests such counts followed large changes of a gradient, but not always those of about 10%.", "The remaining notes are on the crystal's structure and ground state.", "The crystal's relaxation moved far from the starting structure."]}, "run_times": {"this_property": ["r²SCAN+rVV10 single point with electric field gradients (22 atoms, 72 k-points, spin-polarised): 2.2 min on 16 vCPUs (Intel Xeon).", "r²SCAN+rVV10 single point (22 atoms, 72 k-points, spin-polarised): 3.5 min on 16 vCPUs (Intel Xeon).", "Together these used 90 vCPU-minutes."]}}